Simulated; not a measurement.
{"formula": "Ba7Al13", "space_group": "P-3m1", "property": "surface energy and work function", "of": {"face": "(1 0 -1 0)", "terminations": ["Ba3Al, with 2 Al at 0.84 Å beneath it as cut", "2 Al, with Ba2Al3 at 0.89 Å, 2 Al at 1.77 Å and Ba2Al3 at 2.65 Å beneath it as cut"]}, "method": {"name": "r²SCAN on a slab", "program": "dft", "known_error": "In our r²SCAN tests, work functions were 0.2 eV too low on average and up to 0.7 (37 faces of 16 crystals), and five elements' mean surface energies within 21% of measurement; compounds' are untested."}, "notes": ["The surface stress is rough: in our test on one face of a metal, it went from 0.8 to 1.9 N/m with the mesh and the thickness.", "The slab's two sides differ, so its energy and stress are their means, and any pair of numbers is in the order of the terminations.", "The slab is bare and stoichiometric. A learned potential (PET-OMat) chose its cut and starting positions, from which r²SCAN relaxed it, with its middle held. A reconstruction may have been missed, and no other thickness was tried."], "structure": {"cell": {"a": 6.039, "c": 17.274}, "sites": [["Ba", "1a", 0, 0, 0], ["Ba", "2c", 0, 0, 0.3929], ["Ba", "2d", "1/3", "2/3", 0.1084], ["Ba", "2d", "1/3", "2/3", 0.322], ["Al", "2d", "1/3", "2/3", 0.6538], ["Al", "2d", "1/3", "2/3", 0.9009], ["Al", "3f", 0.5, 0, 0.5], ["Al", "6i", 0.1616, 0.8384, 0.784]], "relaxed_in": "r²SCAN", "starting_structure": "a calculated one from the Materials Project", "slab": {"atoms": 40, "thickness_A": 10.5, "surface_cell": {"a": 6.04, "b": 17.27, "gamma": 90.0}}}, "values": {"mean_surface_energy_J_per_m2": 0.68, "work_function_eV": [2.12, 3.13], "mean_tensile_surface_stress_averaged_over_directions_N_per_m": 0.5, "outer_atoms_move_out_from_slab_middle_A": [{"Ba": {"least": -0.1, "greatest": 0.2}, "Al": -0.74}, {"Al": -0.22}]}, "ground_state": {"method": "r²SCAN", "program": "dft", "energy_above_hull_meV_per_atom": 30, "magnetic_order": "none"}, "notes_on_the_results": {"notes": ["The cut breaks 27.8 Ba–Al (3.49 to 4.10 Å), 6.7 Al–Al (2.93 to 3.18 Å) and 5.8 Ba–Ba (3.70 to 3.96 Å) bonds per nm², for the two new faces together.", "Another cut of this face gives 0.68 J/m², as the mean of its two sides.", "Another cut of this face gives 0.71 J/m²."]}, "run_times": {"this_property": ["The learned potential PET-OMat, first guess at the structure, which DFT may not use (20 atoms): 20 s on 4 vCPUs (AMD EPYC).", "The learned potential PET-OMat, screening and relaxations of candidate slabs, 3 runs (at most 112 atoms): from 46 s (1 face) to 5.5 min (13 faces) on 16 vCPUs (AMD EPYC), summing to 8.7 min.", "r²SCAN relaxation in a fixed cell, 7 runs (cell with vacuum): from 24 s (20 atoms, 36 k-points, 4 steps) to 94 s (60 atoms, 12 k-points, 7 steps) on 16 vCPUs (AMD EPYC), summing to 8.1 min.", "r²SCAN single point, 11 runs: from 14 s (20 atoms, 324 k-points) to 2.6 min (60 atoms, 27 k-points, cell with vacuum) on 16 vCPUs (AMD EPYC), summing to 12 min.", "Together these used 7.7 vCPU-hours.", "These runs were for 7 cuts of its faces together."]}}